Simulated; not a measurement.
{"formula": "K4Nb2S11", "space_group": "Pca2_1", "property": "relaxed structure and ground state", "method": {"name": "rVV10", "program": "VASP 6.6.1", "in_general": "The crystal is relaxed with density functional theory in VASP, a plane-wave PAW code, using rVV10, a nonlocal van der Waals functional, with spin. DFT starts from a learned potential's guess (PET-MAD or PET-OMat) where that lies near the starting structure, and from the starting structure too where the guess goes far. A few collinear magnetic orders are tried wherever a moment survives, and the relaxation keeps the starting symmetry unless such an order lowers it. All this is at 0 K, for perfectly ordered crystals, without zero-point energy, spin–orbit coupling or a Hubbard U. VASP gives the energies, forces and stresses, and our own optimiser moves the atoms and the cell, with the stress corrected for the finite cutoff."}, "structure": {"cell": {"a": 13.163, "b": 7.406, "c": 17.968}, "sites": [["K", "4a", 0.0363, 0.2128, 0], ["K", "4a", 0.0873, 0.186, 0.297], ["K", "4a", 0.2126, 0.7983, 0.1504], ["K", "4a", 0.224, 0.6496, 0.8977], ["Nb", "4a", 0.0613, 0.2596, 0.7458], ["Nb", "4a", 0.1224, 0.2027, 0.5559], ["S", "4a", 0.019, 0.4777, 0.6431], ["S", "4a", 0.0194, 0.0231, 0.6492], ["S", "4a", 0.0472, 0.7596, 1.0006], ["S", "4a", 0.0641, 0.4035, 0.449], ["S", "4a", 0.0866, 0.7459, 0.3091], ["S", "4a", 0.102, 0.5863, 0.7324], ["S", "4a", 0.1613, 0.0066, 0.7998], ["S", "4a", 0.1822, 0.2526, 0.8555], ["S", "4a", 0.1914, 0.9682, 0.4935], ["S", "4a", 0.232, 0.4129, 0.0728], ["S", "4a", 0.248, 0.2309, 0.6615]], "relaxed_in": "rVV10", "starting_structure": "a measured one from the Crystallography Open Database", "before_relaxation": {"space_group": "Pca2_1", "cell": {"a": 13.107, "b": 7.471, "c": 17.966}, "sites": [["K", "4a", 0.0452, 0.2098, 0], ["K", "4a", 0.0868, 0.179, 0.2975], ["K", "4a", 0.2196, 0.805, 0.1467], ["K", "4a", 0.2297, 0.6535, 0.8939], ["Nb", "4a", 0.0589, 0.259, 0.7413], ["Nb", "4a", 0.1165, 0.2082, 0.5527], ["S", "4a", 0.0139, 0.4718, 0.6401], ["S", "4a", 0.019, 0.0261, 0.6455], ["S", "4a", 0.0513, 0.7569, 0.9962], ["S", "4a", 0.0571, 0.4064, 0.4484], ["S", "4a", 0.084, 0.744, 0.3036], ["S", "4a", 0.0963, 0.5806, 0.7279], ["S", "4a", 0.1587, 0.0143, 0.7973], ["S", "4a", 0.179, 0.2597, 0.8488], ["S", "4a", 0.1853, 0.9848, 0.4884], ["S", "4a", 0.2408, 0.4174, 0.0695], ["S", "4a", 0.2427, 0.2385, 0.656]]}}, "values": {"volume_Å3_per_atom": 25.76, "density_g_per_cm3": 2.64, "formation_energy_eV_per_atom": -0.982, "band_gap_eV": 1.35, "least_direct_gap_eV": 1.36, "magnetic_order": "none"}, "measured": ["Measured at 293 K: a = 13.107 Å, b = 7.471 Å and c = 17.966 Å (European Journal of Solid State and Inorganic Chemistry 33, 527, 1996; COD 4030817). The relaxed volume is 0.4% smaller. In the measured cell, the relaxed fractional coordinates put every atom within 0.15 Å of its measured place."], "notes_on_the_results": {"notes": ["Relaxed K₄Nb₂S₁₁: space group Pca2_1, 68 atoms in the primitive cell, 25.76 Å³ per atom, 2.64 g/cm³", "Neighbours: K1 has 8 S at 3.24 to 3.80 Å [3 more S at 4.02 to 4.06 Å]. K2 has 8 S at 3.19 to 3.57 Å [2 more S at 3.98 to 4.08 Å]. K3 has 10 S at 3.19 to 3.90 Å [2 more S at 4.24 to 4.26 Å]. K4 has 8 S at 3.04 to 3.60 Å [1 more S at 3.92 Å]. Nb1 and Nb2 have 7 S (6 at 2.26 to 2.55 and 1 at 2.89 to 2.91 Å) [distorted NbS₇ pentagonal bipyramid]. S1 has 1 S at 2.10 Å, 2 Nb at 2.51 and 2.91 Å and 2 K at 3.52 and 3.67 Å. S2 has 2 Nb at 2.53 Å (88° apart) and 4 K (3 at 3.28 to 3.38 and 1 at 3.90 Å). S3, S4, S6, S8 and S10 have 1 S at 2.10 to 2.11 Å, 1 Nb at 2.46 to 2.55 Å (S–S–Nb 63 to 67°) and 3 K at 3.08 to 3.60 Å. S5 has 1 Nb at 2.26 Å and 4 K (3 at 3.04 to 3.32 and 1 at 3.80 Å). S7 has 1 S at 2.10 Å, 1 Nb at 2.49 Å (S–S–Nb 67°) and 4 K (1 at 3.28, 1 at 3.51 and 2 at 3.57 Å). S9 has 1 Nb at 2.26 Å and 3 K (1 at 3.13, 1 at 3.28 and 1 at 3.33 Å). S11 has 1 S at 2.10 Å, 2 Nb at 2.53 and 2.89 Å and 2 K at 3.25 and 3.28 Å. The shortest Nb–Nb distance is 3.53 Å and K–Nb 3.85 Å.", "Formation energy: −0.982 eV per atom, from bcc K (space group Im-3m), bcc Nb (space group Im-3m) and orthorhombic S₈ (space group Fddd).", "Magnetism: no moments survive from a start with parallel spins.", "Band gap (rVV10): 1.35 eV, indirect, from the zone-boundary point k = (0, 0.5, 0) to a point near k = (0.33, 0.5, 0). At their nearest, the two edges' k-points lie 0.16 Å⁻¹ apart. The least direct gap is 1.36 eV, at a point near k = (0.22, 0.5, 0). Here k is in the reciprocal axes of the conventional cell."]}, "run_times": {"this_calculation": ["The learned potential PET-MAD, first guess at the structure, which DFT may not use (68 atoms): 13 s on 4 vCPUs (Intel Xeon).", "VASP, rVV10 single point, 2 runs (68 atoms): 17 min (4 k-points, spin-polarised, light settings) and 20 min (16 k-points) on 32 vCPUs (AMD EPYC).", "The learned potential PET-OMat, finite-difference Hessian to precondition DFT's relaxation (68 atoms): 18 s on 4 vCPUs (Intel Xeon).", "VASP, rVV10 relaxation (68 atoms, 4 k-points, 6 steps): 45 min on 32 vCPUs (AMD EPYC).", "VASP, rVV10 single point with band energies (68 atoms, 6 k-points, bands at 60 k-points): 91 min on 32 vCPUs (Intel Xeon).", "Together these used 93 vCPU-hours."]}}